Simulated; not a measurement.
{"formula": "K2PtBr6", "space_group": "Fm-3m", "property": "Seebeck coefficient against doping and temperature", "of": {"carriers": "holes"}, "method": {"name": "Boltzmann equation at a constant relaxation time, on HSE06's bands with spin–orbit coupling", "program": "The DFT code and BoltzTraP2 26.3.1", "known_error": "In our only tests with gaps over 1 eV in r²SCAN, on three oxides and TiCoSb, whose gaps reach 2.2 eV, it fell short of all 14 measured coefficients, typically by a third. Our tests had bands that were fitted to HSE06's levels at fewer k-points."}, "notes": ["Each mass is that of one parabolic band with as many holes and the same conductivity or Seebeck coefficient.", "While one sign of carrier conducts, the coefficient depends on how the relaxation time changes with energy, and not on its length. The second set of values has scattering in proportion to the density of states, which in doped crystals missed measurements by more, nearly always falling short, and sometimes had the wrong sign.", "Doping only moves the Fermi level in the static crystal's bands, which is crude at 10²¹ per cm³. Phonon drag and polarons are left out, and whether the crystal can be so doped or so heated isn't calculated.", "The remaining notes are on the crystal's structure and ground state.", "In our tests on compounds of Rh, Ir, Pd, Pt or Au with oxygen or a halogen, the gap in r²SCAN+rVV10 was typically 30 to 50% narrower than HSE06's, which may itself be too wide."], "caution": "Some of these results are doubtful; see the notes after them.", "structure": {"cell": {"a": 10.227}, "sites": [["K", "8c", 0.25, 0.25, 0.25], ["Pt", "4a", 0, 0, 0], ["Br", "24e", 0.2422, 0, 0]], "relaxed_in": "r²SCAN+rVV10", "starting_structure": "a measured one from the Crystallography Open Database"}, "values": {"net_doping_per_cm3": [1e+18, 1e+19, 1e+20, 1e+21], "seebeck_coefficient_microvolt_per_K": {"300 K": [622, 425, 239, 93], "600 K": [724, 525, 329, 144], "900 K": [774, 576, 378, 187]}, "seebeck_coefficient_with_scattering_by_density_of_states_microvolt_per_K": {"300 K": [538, 341, 158, 58], "600 K": [650, 452, 259, 94], "900 K": [713, 515, 319, 135]}, "conductivity_over_relaxation_time_1e18_per_ohm_m_s": {"300 K": [0.021, 0.21, 2.1, 19], "600 K": [0.017, 0.17, 1.7, 15], "900 K": [0.013, 0.13, 1.3, 12]}, "undoped_seebeck_coefficient_microvolt_per_K": {"900 K": -689}, "undoped_seebeck_coefficient_with_scattering_by_density_of_states_microvolt_per_K": {"900 K": -1047}, "undoped_conductivity_over_relaxation_time_1e18_per_ohm_m_s": {"900 K": 7.8e-05}, "undoped_carriers_of_each_sign_per_cm3": {"900 K": 1200000000000000.0}, "fermi_level_below_the_valence_band_top_eV": {"300 K": [-0.12, -0.05, 0.01, 0.12], "600 K": [-0.3, -0.18, -0.06, 0.09], "900 K": [-0.52, -0.34, -0.16, 0.04]}, "conductivity_mass_in_electron_masses": {"300 K": [1.3, 1.3, 1.4, 1.5], "600 K": [1.6, 1.6, 1.6, 1.9], "900 K": [2.1, 2.1, 2.1, 2.4]}, "seebeck_mass_in_electron_masses": {"300 K": [2.7, 2.7, 2.9, 3.3], "600 K": [3.0, 3.0, 3.0, 2.9], "900 K": [2.9, 2.9, 2.9, 2.9]}, "highest_power_factor_over_relaxation_time_1e10_W_per_m_K2_s": {"300 K": 18, "600 K": 32, "900 K": 41}, "doping_at_that_power_factor_per_cm3": {"300 K": 6e+20, "600 K": 7e+20, "900 K": 1e+21}, "seebeck_coefficient_at_that_power_factor_microvolt_per_K": {"300 K": 126, "600 K": 171, "900 K": 187}, "gap_of_these_bands_eV": 1.94}, "ground_state": {"method": "r²SCAN+rVV10", "program": "dft", "energy_above_hull_meV_per_atom": 0, "magnetic_order": "none"}, "notes_on_the_results": {"notes": ["HSE06's levels were calculated at every k-point. A rough fit to them, from r²SCAN's bands, served only to choose the first of those k-points.", "The bands have a gap of 1.94 eV, against a gap of 1.20 eV in r²SCAN with spin–orbit coupling.", "Within 0.3 eV of their top, the valence bands have maxima at Γ (one valley, shared by 2 bands) and at Γ (one valley, shared by 2 bands, 0.25 eV lower).", "The sums count the calculated bands' states within 1.2 eV of the band edges, with BoltzTraP2's limit on the Fermi function's argument (fd._FD_XMAX) set to 60. For the second set, our script finds the mean squared velocity at each energy in bins of 0.005 meV, on up to eight randomly shifted k-meshes.", "BoltzTraP2 interpolated the bands from 61 k-points that symmetry leaves distinct, and misses further points near the edges by about 2 meV. As a check, the sums were repeated with those further points in the interpolation, with other random shifts. That changes the given tables of Seebeck coefficients and conductivities by 2% or less, with a coefficient's size taken as at least 86 μV/K and at most 500.", "The undoped values hang on the gap, and the coefficient above all on the assumption that electrons and holes have the same relaxation time. At 900 K they hold only for a perfect crystal, since a real one's defects can outnumber so few carriers. At 300 and 600 K so few carriers cross the gap that they aren't given.", "The highest power factor is sought among the dopings of 10¹⁷ to 10²¹ per cm³ that give the coefficient the carriers' own sign, and leave the Fermi level within 0.5 eV of the gap. At 900 K it is still rising at one of those limits."]}, "run_times": {"this_property": ["r²SCAN single point, 2 runs (9 atoms): 6 s (5×5×5 k-mesh) and 7 s (4×4×4 k-mesh) on 4 vCPUs (AMD EPYC).", "r²SCAN single point with band energies, 2 runs (9 atoms, 4×4×4 k-mesh): 8 s (bands at 21 k-points) and 8 s (bands at 5 k-points) on 4 vCPUs (AMD EPYC).", "r²SCAN+SOC single point with band energies, 3 runs (9 atoms, 4×4×4 k-mesh): from 10 s (bands at 10 k-points) to 18 s (bands at 57 k-points) on 16 vCPUs (Intel Xeon), summing to 44 s.", "r²SCAN+SOC single point with band energies (9 atoms, 4×4×4 k-mesh, bands at 3 k-points): 14 s on 4 vCPUs (Intel Xeon).", "Gaussian-process model of a hybrid's correction to the bands, 4 runs: 1 to 2 s each on 4 vCPUs (AMD EPYC), summing to 6 s.", "HSE06+SOC single point with band energies, 3 runs (9 atoms, 16 k-points, light settings): from 86 s (bands at 11 k-points) to 2.3 min (bands at 28 k-points) on 16 vCPUs (Intel Xeon), summing to 5.3 min.", "HSE06+SOC single point with band energies (9 atoms, 16 k-points, bands at 93 k-points, light settings): 19 min on 16 vCPUs (Intel Xeon).", "BoltzTraP2, band interpolation and Boltzmann transport, 2 runs (9 atoms, 11 bands): 19 s (61 irreducible k-points) and 21 s (93 irreducible k-points) on 4 vCPUs (AMD EPYC).", "BoltzTraP2, band interpolation and search for valleys (9 atoms, 11 bands, 61 irreducible k-points): 4 s on 4 vCPUs (AMD EPYC).", "Together these used 6.9 vCPU-hours."]}}